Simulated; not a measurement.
{"formula": "Y2Sc3Se6", "space_group": "C2/m", "property": "relaxed structure and formation energy", "method": {"name": "r²SCAN", "program": "dft", "known_error": "On compounds other than oxides and halides in our tests, it missed measured formation enthalpies by 0.06 eV per atom and volumes by 1.6% on average. Its competing phases and elements may have used any of our builds. Put on one zero, their energies agreed within 0.13 meV per atom in nine of ten, but about one magnetic run in fifty ended in another state."}, "notes": ["A learned potential took the relaxation's first steps, and DFT finished it. No distortion of lower symmetry was looked for, except any that an order of spins or orbitals brings, so the crystal may be unstable against one.", "The hull is built from a list of measured and predicted phases of these elements, in the same method. Most of those were relaxed by a learned potential and then loosely by DFT, which in a few left the potential's cell as it was.", "In our tests the cohesive energies of 22 transition metals missed by 0.4 eV per atom on average, and a compound carries its elements' errors in proportion.", "The states at the Fermi level are averaged over about 0.1 eV.", "A label such as Sc1 counts that element's sites, in the structure's order.", "The formation energy is relative to hcp Y (ferromagnetic in r²SCAN, unlike the real metal; the moments lower that metal by about 40 meV per Y atom), hcp Sc (ferromagnetic in r²SCAN, unlike the real metal; the moments lower that metal by about 40 meV per Sc atom) and trigonal Se.", "Our list of phases has no other structure of this formula, so none was compared."], "structure": {"cell": {"a": 6.789, "b": 11.726, "c": 6.877, "beta": 109.24}, "sites": [["Y", "4g", 0, 0.1653, 0], ["Sc", "2c", 0, 0, 0.5], ["Sc", "4h", 0, 0.3349, 0.5], ["Se", "4i", 0.2594, 0, 0.2595], ["Se", "8j", 0.2484, 0.1643, 0.7379]], "relaxed_in": "r²SCAN", "before_relaxation": {"source": "a calculated one from the Alexandria database", "space_group": "C2/m", "cell": {"a": 6.817, "b": 11.756, "c": 6.886, "beta": 109.27}, "sites": [["Y", "4g", 0, 0.1654, 0], ["Sc", "2c", 0, 0, 0.5], ["Sc", "4h", 0, 0.3333, 0.5], ["Se", "4i", 0.2614, 0, 0.2591], ["Se", "8j", 0.2497, 0.1633, 0.7386]]}}, "values": {"formation_energy_eV_per_atom": -2.019, "energy_above_hull_meV_per_atom": 4, "cohesive_energy_eV_per_atom": 5.24, "band_gap_eV": 0.0, "states_at_fermi_level_per_eV_per_atom": 0.47, "unenhanced_sommerfeld_coefficient_mJ_per_K2_per_mol_of_atoms": 1.1, "density_g_per_cm3": 5.05, "volume_Å3_per_atom": 23.49, "magnetic_order": "none", "dimensions_of_bonding": 3, "is_polar": false, "nearest_neighbours_Å": {"Sc–Se": 2.72, "Y–Se": 2.82}, "neighbours": {"Y": "6 Se (2 at 2.82 and 4 at 2.85 Å) [YSe₆ octahedron]", "Sc1": "6 Se (4 at 2.72 and 2 at 2.79 Å) [ScSe₆ octahedron]", "Sc2": "6 Se (2 at 2.72, 2 at 2.73 and 2 at 2.78 Å) [ScSe₆ octahedron]", "Se1": "3 Sc (2 at 2.72 and 1 at 2.79 Å) and 2 Y at 2.82 Å", "Se2": "3 Sc (1 at 2.72, 1 at 2.73 and 1 at 2.78 Å) and 2 Y at 2.85 Å"}, "shortest_distances_of_other_pairs_Å": {"Sc–Sc": 3.87, "Y–Y": 3.88, "Y–Sc": 3.95}, "lowest_mixture_of_other_formulas": [{"formula": "Sc5Se6", "space_group": "C2/m", "share_of_atoms": 0.6, "formation_energy_eV_per_atom": -1.941, "structure_is_from": "Alexandria"}, {"formula": "Y5Se6", "space_group": "C2/m", "share_of_atoms": 0.4, "formation_energy_eV_per_atom": -2.145, "structure_is_from": "Alexandria"}], "energy_above_that_mixture_meV_per_atom": 4}, "notes_on_the_results": {"notes": ["Through its 6 Se, Y shares edges with 3 Y and 6 Sc, and corners with 6 Sc. Through its 6 Se, each Sc shares edges with 4 Y and 6 Sc, and corners with 4 Y.", "The relaxed crystal is itself among the listed phases, one from Alexandria.", "No lower state came from starting with parallel or opposed spins."]}, "run_times": {"relaxation_and_ground_state": ["The learned potential PET-MAD, first guess at the structure, which DFT may not use (11 atoms): 16 s on 4 vCPUs (AMD EPYC).", "r²SCAN single point, 5 runs (11 atoms): from 13 s (135 k-points, light settings) to 20 s (162 k-points, light settings) on 4 vCPUs (AMD EPYC), summing to 90 s.", "r²SCAN single point, 9 runs: from 9 s (11 atoms, 135 k-points, spin-polarised, light settings) to 25 s (22 atoms, 80 k-points, spin-polarised, light settings) on 16 vCPUs (AMD EPYC), summing to 2.4 min.", "r²SCAN relaxation (11 atoms, 180 k-points, 5 steps): 16 s on 16 vCPUs (AMD EPYC).", "r²SCAN single point with band energies (11 atoms, 192 k-points, bands at 222 k-points): 17 s on 16 vCPUs (AMD EPYC).", "Together these used 54 vCPU-minutes."]}}